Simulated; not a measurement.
{"formula": "KHg2Br4", "space_group": "P1", "property": "Bader charges", "method": {"name": "r²SCAN+rVV10, with Bader's analysis of the density", "program": "our DFT code", "known_error": "In our tests on over 100 crystals, our DFT code's and VASP's mean charges of an element differed by 0.01 e in the median, and by about 0.3 e at most, in perchlorates, where our DFT code's match a calculation with all the electrons."}, "notes": ["Sites are numbered by element in the order of the structure's list, and are given only where an element's atoms differ by 0.05 e or more.", "A Bader charge is not an oxidation state: in a salt it's usually smaller, and in an alloy it also counts how the atoms share the space.", "Our own script averages the atoms' charges, and gives any maximum of the density on a bond between two like atoms of a non-metal or metalloid to those atoms.", "The values leave out spin–orbit coupling.", "The remaining notes are on the crystal's structure and ground state.", "The gap of a halide in r²SCAN+rVV10 is typically 25 to 35% too narrow, by our tests."], "caution": "The crystal's structure or ground state is in some doubt; see the notes after the results.", "structure": {"cell": {"a": 7.261, "b": 8.417, "c": 9.471, "alpha": 110.58, "beta": 120.39, "gamma": 86.12}, "sites": [["K", "1a", 0, 0, 0], ["K", "1a", 0.2717, 0.7368, 0.4623], ["Hg", "1a", 0.1558, 0.4537, 0.6777], ["Hg", "1a", 0.4305, 0.2416, 0.7019], ["Hg", "1a", 0.5816, 0.8149, 0.0657], ["Hg", "1a", 0.6041, 0.3582, 0.2175], ["Br", "1a", 0.3054, 0.6662, 0.0938], ["Br", "1a", 0.3942, 0.3208, 0.346], ["Br", "1a", 0.3541, 0.0441, 0.896], ["Br", "1a", 0.6523, 0.6548, 0.8096], ["Br", "1a", 0.6695, 0.0429, 0.6274], ["Br", "1a", 0.8312, 0.4139, 0.1086], ["Br", "1a", 0.9283, 0.0241, 0.3306], ["Br", "1a", 0.9136, 0.6685, 0.5718]], "relaxed_in": "r²SCAN+rVV10", "starting_structure": "a calculated one from the Alexandria database"}, "values": {"mean_charges_e": {"K": 0.86, "Hg": 0.56, "Br": -0.49}, "charges_of_unlike_sites_e": {"Hg1": 0.39, "Hg2": 0.46, "Hg3": 0.67, "Hg4": 0.71, "Br1": -0.51, "Br2": -0.43, "Br3": -0.58, "Br4": -0.53, "Br5": -0.48, "Br6": -0.42, "Br7": -0.54, "Br8": -0.46}, "mean_basin_volumes_Å3": {"K": 22.1, "Hg": 26.8, "Br": 38.2}}, "ground_state": {"method": "r²SCAN+rVV10", "program": "our DFT code", "energy_above_hull_meV_per_atom": 46, "magnetic_order": "none"}, "notes_on_the_results": {"notes": ["The remaining notes are on the crystal's structure and ground state.", "The crystal's relaxation moved far from the starting structure."]}, "run_times": {"this_property": ["Our DFT code, r²SCAN+rVV10 single point with Bader charges (14 atoms, 96 k-points): 42 s on 16 vCPUs (Intel Xeon)."]}}